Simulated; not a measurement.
{"formula": "Ti5CuSn3", "space_group": "P6_3/mcm", "property": "a calculation that gave no result", "of": {"calculation": "magnetocrystalline anisotropy", "settings": {"functional": "r2SCAN", "self-consistent": false}}, "method": {"name": "magnetocrystalline anisotropy, for the crystal as relaxed in r²SCAN", "program": "dft"}, "notes": ["The remaining notes are on the crystal's structure and ground state.", "r²SCAN can give a metal moments that are too large, or that the real one lacks, and can choose the wrong order."], "structure": {"cell": {"a": 8.164, "c": 5.563}, "sites": [["Ti", "4d", "1/3", "2/3", 0], ["Ti", "6g", 0.2671, 0, 0.25], ["Cu", "2b", 0, 0, 0], ["Sn", "6g", 0.6168, 0, 0.25]], "relaxed_in": "r²SCAN", "starting_structure": "a calculated one from the Materials Project"}, "ground_state": {"method": "r²SCAN", "program": "dft", "energy_above_hull_meV_per_atom": 0, "magnetic_order": "ferromagnetic"}, "notes_on_the_results": {"notes": ["The anisotropy is not settled, since the spins' response to spin–orbit coupling could not be solved."]}, "run_times": {"this_calculation": ["r²SCAN single point with force-theorem magnetic anisotropy, stopped by an error (18 atoms, 175 k-points, spin-polarised): 4.3 min on 16 vCPUs (AMD EPYC)."]}}